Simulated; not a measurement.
{"formula": "CuAlTeSe", "space_group": "Cc", "property": "relaxed structure and formation energy", "method": {"name": "r²SCAN", "program": "dft", "known_error": "On compounds other than oxides and halides in our tests, it missed measured formation enthalpies by 0.06 eV per atom and volumes by 1.6% on average. Its competing phases and elements may have used any of our builds. Put on one zero, their energies agreed within 0.13 meV per atom in nine of ten, but about one magnetic run in fifty ended in another state."}, "notes": ["A learned potential took the relaxation's first steps, and DFT finished it. No distortion of lower symmetry was looked for, except any that an order of spins or orbitals brings, so the crystal may be unstable against one.", "The values with spin–orbit coupling rest on a further run, with no atom moved. All the others leave it out.", "The hull is built from a list of measured and predicted phases of these elements, in the same method. Most of those were relaxed by a learned potential and then loosely by DFT, which in a few left the potential's cell as it was.", "In our tests the cohesive energies of 22 transition metals missed by 0.4 eV per atom on average, and a compound carries its elements' errors in proportion.", "The formation energy is relative to fcc Cu, fcc Al, trigonal Te and trigonal Se.", "Our list of phases has no other structure of this formula, so none was compared.", "r²SCAN puts Cu's and Ag's filled d levels too high, so such a compound's gap is typically 0.6 to 1.1 eV too narrow, and can close."], "structure": {"cell": {"a": 8.228, "b": 8.225, "c": 7.037, "beta": 124.99}, "sites": [["Cu", "4a", 0, 0.1375, 0], ["Al", "4a", 0.0245, 0.3869, 0.499], ["Te", "4a", 0.1355, 0.1218, 0.7498], ["Se", "4a", 0.1385, 0.3758, 0.2491]], "relaxed_in": "r²SCAN", "before_relaxation": {"source": "a calculated one from the Open Quantum Materials Database", "space_group": "Cc", "cell": {"a": 8.274, "b": 8.274, "c": 7.075, "beta": 125.11}, "sites": [["Cu", "4a", 0, 0.1363, 0], ["Al", "4a", 0.0242, 0.3879, 0.4997], ["Te", "4a", 0.1346, 0.1224, 0.7499], ["Se", "4a", 0.1383, 0.3742, 0.2496]]}}, "values": {"formation_energy_eV_per_atom": -0.573, "energy_above_hull_meV_per_atom": 16, "cohesive_energy_eV_per_atom": 3.64, "band_gap_eV": 1.51, "gap_is_direct": true, "least_direct_gap_eV": 1.51, "density_g_per_cm3": 5.06, "volume_Å3_per_atom": 24.38, "magnetic_order": "none", "formation_energy_with_spin_orbit_eV_per_atom": -0.566, "band_gap_with_spin_orbit_eV": 1.46, "least_direct_gap_with_spin_orbit_eV": 1.46, "dimensions_of_bonding": 3, "is_polar": true, "nearest_neighbours_Å": {"Al–Se": 2.42, "Cu–Se": 2.43, "Cu–Te": 2.57}, "neighbours": {"Cu": "2 Se at 2.43 and 2.44 Å and 2 Te at 2.57 and 2.58 Å [CuSe₂Te₂ tetrahedron, angles 104 to 115°]", "Al": "2 Se at 2.42 and 2.43 Å and 2 Te at 2.62 Å [AlSe₂Te₂ tetrahedron, angles 104 to 114°]", "Te": "2 Cu at 2.57 and 2.58 Å and 2 Al at 2.62 Å", "Se": "2 Al at 2.42 and 2.43 Å and 2 Cu at 2.43 and 2.44 Å"}, "shortest_distances_of_other_pairs_Å": {"Cu–Al": 3.91, "Al–Al": 3.98}, "lowest_mixture_of_other_formulas": [{"formula": "CuAlSe2", "space_group": "I-42d", "share_of_atoms": 0.5, "formation_energy_eV_per_atom": -0.753, "structure_is_from": "the Materials Project"}, {"formula": "CuAlTe2", "space_group": "I-42d", "share_of_atoms": 0.5, "formation_energy_eV_per_atom": -0.425, "structure_is_from": "the Materials Project"}], "energy_above_that_mixture_meV_per_atom": 16}, "notes_on_the_results": {"notes": ["Through its 2 Te and 2 Se, Cu shares corners with 4 Cu (Cu–Se/Te–Cu 109 to 111°) and 8 Al. Through its 2 Te and 2 Se, Al shares corners with 8 Cu and 4 Al (Al–Se/Te–Al 107 to 110°).", "No moments survive from a start with parallel spins.", "The band gap is direct, at Γ."]}, "run_times": {"relaxation_and_ground_state": ["The learned potential PET-MAD, first guess at the structure, which DFT may not use (8 atoms): 23 s on 4 vCPUs (AMD EPYC).", "r²SCAN single point, 3 runs (8 atoms): from 9 s (32 k-points) to 24 s (200 k-points) on 4 vCPUs (AMD EPYC), summing to 55 s.", "r²SCAN relaxation (8 atoms, 60 k-points, 5 steps): 16 s on 4 vCPUs (AMD EPYC).", "r²SCAN single point with band energies, 2 runs (8 atoms, 60 k-points): 10 s (bands at 20 k-points) and 30 s (bands at 106 k-points) on 4 vCPUs (AMD EPYC).", "r²SCAN+SOC single point with band energies (8 atoms, 32 k-points, bands at 9 k-points): 26 s on 4 vCPUs (AMD EPYC).", "Together these used 11 vCPU-minutes."]}}